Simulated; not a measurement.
{"material": "HfPt₃ on Si(111)", "family": "metallic compounds on silicon and germanium", "design": {"semiconductor": "Si", "face": "(111)", "contact": "HfPt3"}, "name": "HfPt₃ on Si(111)", "semiconductor": "Si", "semiconductor_face": "(111)", "contact": "HfPt3", "contact_structure": "relaxed from COD 1523507", "contact_space_group": "P6_3/mmc", "spin": "none, so any magnetic order is left out", "terminating_element": null, "segregated_element": null, "method": "Periodic cells of alternating semiconductor and contact, each with two interfaces and its own orientation of the contact, which takes the strain. The learned potential PET-MAD chose each cell's endings and arrangement. Our DFT code then relaxed all but the semiconductor's middle in r²SCAN (PAW, 480 eV). A barrier joins r²SCAN's Fermi level to the bulk's HSE06 band edges through the electrostatic potential in that middle, with spin–orbit coupling in the valence edge. It and the interface energy are means of the cell's two interfaces. The interface energy is against the bulk semiconductor and the strained contact, whose strain energy is the learned potential's, at the chemical potentials given, which are in the middle of any range that is left free, and against the pure element for any added atoms. That with no reservoir has each cell at the potentials that favour it least, of those that the two crystals allow. A relaxation has settled once its forces are under 0.12 eV/Å and the next step promises under 0.03 eV, or once they are under 0.35 eV/Å and two steps have gained under 0.03 eV.", "check_against_measurements": {"summary": "This method failed its comparison with measurements on such contacts. Against published barriers of 12 compound contacts on Si and Ge, half of them sputtered nitrides and most with one reading, it was 0.30 eV off (root mean square). The difference between two contacts was 0.36 eV off, which is worse than the 0.26 eV of predicting none, and had the right sign in only 7 of 18 pairs that differ by 0.2 eV or more. Three of the nitrides, including the worst miss, had an amorphous layer at the interface, which the calculation lacks, but it fails without them too. SiGe and interface energies are unchecked. So these values are this method's, and aren't known to be a real contact's.", "properties": {}}, "notes": ["every interface is clean and at 0 K; the search lets the outer 3 to 4 Å of each crystal mix, which for a reactive metal can take up most or all of the contact, as that may be only 11 Å thick", "the search is short and can miss the lowest arrangement, and the barriers have no image lowering or band bending", "the k-mesh is shifted to leave out the zone's centre, so states at a band's very edge aren't sampled; a negative barrier means that the Fermi level lies in the band, and its size is rough", "VASP supplied the band edges' small steps from the k-mesh to the true extrema, and the spin–orbit shift"], "electron_barrier_eV": 0.42, "hole_barrier_eV": 0.7, "hse06_band_gap_eV": 1.12, "interface_energy_J_per_m2": 0.98, "interface_energy_with_no_reservoir_J_per_m2": 1.13, "values_are": "means over the cells", "cells_without_a_result": 0, "barrier_standard_error_eV": 0.1, "barrier_standard_error_is": "from the 0.14 eV by which such a contact's cells usually scatter", "chemical_potentials_against_the_elements_eV": {"Si": 0.0, "Hf": -2.3, "Pt": -0.77}, "cells": [{"contact_face": "(0001)", "contact_strains_percent": [1.8, 1.8], "area_angstrom2": 115.3, "formula": "Hf28Pt86Si127", "electron_barrier_eV": 0.46, "hole_barrier_eV": 0.65, "interface_energy_J_per_m2": 0.93, "depth_of_the_deepest_atom_whose_bonding_differs_from_the_bulks_angstrom": 6.3, "k_mesh": [4, 4, 1], "largest_force_eV_per_angstrom": 0.106, "relaxation_settled": true, "thickest_mixed_layer_angstrom": 0.6, "contact_atoms": 114, "contact_atoms_over_3.6_angstrom_from_the_semiconductors": 80, "structure_from_the_learned_potential": {"lattice_angstrom": [[11.539, 0.0, 0.0], [-5.77, 9.993, 0.0], [0.874, -4.968, 38.636]], "species": ["Pt", "Hf", "Pt", "Hf", "Pt", "Hf", "Pt", "Pt", "Pt", "Pt", "Pt", "Pt", "Pt", "Pt", "Pt", "Hf", "Hf", "Hf", "Hf", "Hf", "Pt", "Pt", "Pt", "Pt", "Pt", "Pt", "Pt", "Pt", "Pt", "Pt", "Pt", "Pt", "Si", "Si", "Si", "Si", "Si", "Si", "Si", "Si", "Si", "Si", "Si", "Si", "Si", "Si", "Si", "Si", "Si", "Si", "Si", "Si", "Si", "Si", "Si", "Si", "Si", "Si", "Si", "Si", "Si", "Si", "Si", "Si", "Si", "Si", "Si", "Si", "Si", "Si", "Si", "Si", "Si", "Si", "Si", "Si", "Si", "Si", "Si", "Si", "Si", "Si", "Si", "Si", "Si", "Si", "Si", "Si", "Si", "Si", "Si", "Si", "Si", "Si", "Si", "Si", "Si", "Si", "Si", "Si", "Si", "Si", "Si", "Si", "Si", "Si", "Si", "Si", "Si", "Si", "Si", "Si", "Si", "Si", "Si", "Si", "Si", "Si", "Si", "Si", "Si", "Si", "Si", "Si", "Si", "Si", "Si", "Si", "Si", "Si", "Si", "Si", "Si", "Si", "Si", "Si", "Si", "Si", "Si", "Si", "Si", "Si", "Si", "Si", "Si", "Si", "Si", "Si", "Si", "Si", "Pt", "Pt", "Si", "Si", "Si", "Si", "Si", "Si", "Si", "Si", "Si", "Pt", "Pt", "Pt", "Pt", "Pt", "Pt", "Pt", "Pt", "Pt", "Pt", "Pt", "Pt", "Hf", "Hf", "Hf", "Hf", "Hf", "Hf", "Pt", "Pt", "Hf", "Pt", "Pt", "Pt", "Hf", "Pt", "Pt", "Pt", "Pt", "Pt", "Pt", "Pt", "Pt", "Pt", "Pt", "Pt", "Pt", "Pt", "Pt", "Pt", "Pt", "Pt", "Pt", "Pt", "Hf", "Hf", "Hf", "Hf", "Pt", "Pt", "Pt", "Pt", "Pt", "Pt", "Pt", "Pt", "Pt", "Pt", "Pt", "Pt", "Hf", "Hf", "Hf", "Hf", "Pt", "Pt", "Pt", "Pt", "Pt", "Pt", "Pt", "Pt", "Pt", "Pt", "Pt", "Pt", "Hf", "Hf", "Hf", "Hf"], "cartesian_positions_angstrom": [[0.001, 9.466, -14.773], [5.765, 4.464, -14.761], [4.352, 1.928, -14.773], [2.898, 9.429, -14.759], [7.184, 1.926, -14.772], [-2.907, 9.43, -14.753], [5.773, 9.486, -14.74], [7.255, 6.92, -14.74], [4.294, 6.922, -14.739], [8.652, 4.478, -14.707], [10.127, 1.92, -14.706], [2.893, 4.48, -14.699], [1.482, 6.927, -14.697], [1.414, 1.914, -14.694], [-1.481, 6.93, -14.693], [0.001, 4.446, -14.656], [5.789, 7.786, -12.672], [8.642, 2.77, -12.634], [0.002, 7.787, -12.63], [2.897, 2.771, -12.63], [4.344, 0.288, -12.425], [7.191, 0.287, -12.404], [5.764, 2.762, -12.401], [7.25, 5.231, -12.328], [1.514, 5.318, -12.318], [10.075, 0.336, -12.322], [0.007, 2.707, -12.317], [-1.503, 5.32, -12.315], [4.307, 5.268, -12.296], [2.872, 7.762, -12.282], [1.43, 0.301, -12.251], [-2.878, 7.757, -12.244], [5.762, 1.116, -10.686], [2.793, 9.504, -10.677], [5.776, 4.346, -10.676], [-2.758, 9.521, -10.673], [5.678, 9.509, -10.512], [7.223, 6.819, -10.508], [4.357, 6.94, -10.504], [0.006, 5.855, -10.478], [-1.212, 3.746, -10.476], [1.223, 3.748, -10.476], [5.776, 1.115, -8.3], [5.776, 3.508, -8.438], [2.079, 9.911, -8.436], [-2.065, 9.91, -8.428], [-1.89, 3.349, -8.249], [0.008, 6.63, -8.248], [1.903, 3.354, -8.25], [5.773, 9.973, -8.223], [3.883, 6.683, -8.226], [7.678, 6.671, -8.221], [1.93, 7.768, -7.481], [3.848, 4.45, -7.48], [-1.914, 7.765, -7.479], [9.626, 1.117, -7.474], [7.704, 4.442, -7.472], [1.922, 1.12, -7.479], [5.781, 7.777, -7.398], [0.005, 4.442, -7.381], [7.693, 4.442, -5.104], [5.77, 7.773, -5.104], [9.616, 1.11, -5.104], [0.0, 4.442, -5.104], [-1.923, 7.773, -5.104], [1.923, 1.11, -5.104], [3.846, 4.442, -5.104], [1.923, 7.773, -5.104], [5.77, 1.11, -5.104], [-1.923, 5.552, -4.318], [-3.846, 8.883, -4.318], [0.0, 2.221, -4.318], [1.923, 5.552, -4.318], [0.0, 8.883, -4.318], [3.846, 2.221, -4.318], [5.77, 5.552, -4.318], [3.846, 8.883, -4.318], [7.693, 2.221, -4.318], [-1.923, 5.552, -1.963], [-3.846, 8.883, -1.963], [0.0, 2.221, -1.963], [1.923, 5.552, -1.963], [0.0, 8.883, -1.963], [3.846, 2.221, -1.963], [5.77, 5.552, -1.963], [3.846, 8.883, -1.963], [7.693, 2.221, -1.963], [0.0, 6.662, -1.178], [-1.923, 9.993, -1.178], [1.923, 3.331, -1.178], [3.846, 6.662, -1.178], [1.923, 9.993, -1.178], [5.77, 3.331, -1.178], [-3.846, 6.662, -1.178], [0.0, 0.0, -1.178], [-1.923, 3.331, -1.178], [0.0, 6.662, 1.178], [-1.923, 9.993, 1.178], [1.923, 3.331, 1.178], [3.846, 6.662, 1.178], [1.923, 9.993, 1.178], [5.77, 3.331, 1.178], [-3.846, 6.662, 1.178], [5.77, 9.993, 1.178], [-1.923, 3.331, 1.178], [1.923, 7.773, 1.963], [5.77, 1.11, 1.963], [3.846, 4.442, 1.963], [5.77, 7.773, 1.963], [9.616, 1.11, 1.963], [7.693, 4.442, 1.963], [-1.923, 7.773, 1.963], [1.923, 1.11, 1.963], [0.0, 4.442, 1.963], [1.923, 7.773, 4.318], [5.77, 1.11, 4.318], [3.846, 4.442, 4.318], [5.77, 7.773, 4.318], [9.616, 1.11, 4.318], [7.693, 4.442, 4.318], [-1.923, 7.773, 4.318], [1.923, 1.11, 4.318], [0.0, 4.442, 4.318], [3.846, 8.883, 5.104], [7.693, 2.221, 5.104], [5.77, 5.552, 5.104], [-3.846, 8.883, 5.104], [0.0, 2.221, 5.104], [-1.923, 5.552, 5.104], [0.0, 8.883, 5.104], [3.846, 2.221, 5.104], [1.923, 5.552, 5.104], [-1.969, 5.592, 7.402], [-0.012, 8.873, 7.391], [-3.838, 8.906, 7.43], [5.745, 5.587, 7.434], [3.902, 2.23, 7.473], [1.87, 5.56, 7.476], [-0.055, 2.228, 7.51], [3.798, 8.886, 7.574], [7.687, 2.177, 7.585], [-1.899, 9.982, 8.193], [7.674, 6.688, 8.199], [-0.076, 6.688, 8.215], [1.957, 3.314, 8.222], [5.823, 3.409, 8.286], [-1.968, 3.441, 8.283], [3.809, 6.632, 8.274], [-5.737, 9.957, 8.324], [1.815, 9.934, 8.396], [0.745, 2.067, 10.06], [7.611, 3.507, 10.14], [-1.689, 9.482, 10.454], [-0.575, 7.087, 10.461], [3.773, 5.834, 10.488], [-3.579, 6.603, 10.512], [-1.166, 3.628, 10.524], [2.562, 3.656, 10.526], [5.183, 3.826, 10.543], [-5.207, 9.623, 10.617], [1.124, 9.594, 10.694], [2.39, 0.286, 12.037], [6.612, 7.823, 12.108], [-0.621, 5.312, 12.153], [0.927, 7.783, 12.251], [2.218, 5.296, 12.272], [3.854, 2.749, 12.307], [5.268, 0.35, 12.338], [8.031, 5.255, 12.402], [5.224, 5.419, 12.377], [10.897, 0.33, 12.452], [9.456, 2.752, 12.459], [8.136, 0.316, 12.503], [3.749, 7.867, 12.621], [-2.088, 7.793, 12.62], [6.692, 2.75, 12.658], [0.806, 2.826, 12.666], [-4.892, 9.473, 14.662], [3.749, 4.473, 14.655], [2.35, 1.924, 14.664], [2.275, 6.956, 14.679], [-2.011, 4.481, 14.702], [-0.55, 6.949, 14.685], [5.232, 6.985, 14.703], [-2.026, 9.495, 14.705], [0.877, 9.454, 14.718], [0.857, 4.549, 14.703], [-3.515, 6.961, 14.722], [6.633, 4.508, 14.731], [5.15, 1.923, 14.731], [-0.608, 1.963, 14.793], [3.768, 9.48, 14.814], [8.112, 1.958, 14.831], [5.187, 5.297, 16.998], [8.072, 0.298, 17.06], [-0.574, 5.308, 17.009], [2.307, 0.313, 16.999], [2.329, 5.307, 16.992], [5.199, 0.304, 17.023], [8.082, 5.3, 17.02], [10.995, 0.306, 17.046], [6.638, 7.815, 17.008], [9.534, 2.826, 17.063], [0.869, 7.802, 17.01], [3.753, 2.816, 16.992], [3.756, 7.798, 17.061], [6.63, 2.813, 17.07], [-2.019, 7.808, 17.025], [0.881, 2.815, 17.044], [3.759, 6.11, 19.306], [6.634, 1.118, 19.324], [-2.018, 6.121, 19.302], [0.881, 1.117, 19.322], [2.338, 3.65, 19.302], [-0.559, 8.646, 19.306], [8.1, 3.658, 19.328], [5.228, 8.647, 19.323], [5.171, 3.651, 19.315], [2.291, 8.64, 19.318], [-0.583, 3.654, 19.318], [-3.48, 8.65, 19.311], [6.637, 6.147, 19.303], [9.534, 1.139, 19.32], [0.871, 6.135, 19.298], [3.747, 1.14, 19.304], [6.644, 7.815, 21.634], [9.536, 2.81, 21.61], [0.87, 7.811, 21.59], [3.752, 2.806, 21.605], [2.324, 5.296, 21.589], [5.196, 0.302, 21.604], [8.089, 5.312, 21.606], [10.983, 0.298, 21.636], [5.196, 5.307, 21.604], [8.086, 0.3, 21.607], [-0.58, 5.299, 21.592], [2.307, 0.3, 21.634], [3.762, 7.805, 21.579], [6.641, 2.808, 21.587], [-2.021, 7.808, 21.579], [0.874, 2.8, 21.582]]}, "structure_relaxed_in_r2scan": {"lattice_angstrom": [[11.539, 0.0, 0.0], [-5.77, 9.993, 0.0], [0.877, -4.964, 38.666]], "species": ["Pt", "Hf", "Pt", "Hf", "Pt", "Hf", "Pt", "Pt", "Pt", "Pt", "Pt", "Pt", "Pt", "Pt", "Pt", "Hf", "Hf", "Hf", "Hf", "Hf", "Pt", "Pt", "Pt", "Pt", "Pt", "Pt", "Pt", "Pt", "Pt", "Pt", "Pt", "Pt", "Si", "Si", "Si", "Si", "Si", "Si", "Si", "Si", "Si", "Si", "Si", "Si", "Si", "Si", "Si", "Si", "Si", "Si", "Si", "Si", "Si", "Si", "Si", "Si", "Si", "Si", "Si", "Si", "Si", "Si", "Si", "Si", "Si", "Si", "Si", "Si", "Si", "Si", "Si", "Si", "Si", "Si", "Si", "Si", "Si", "Si", "Si", "Si", "Si", "Si", "Si", "Si", "Si", "Si", "Si", "Si", "Si", "Si", "Si", "Si", "Si", "Si", "Si", "Si", "Si", "Si", "Si", "Si", "Si", "Si", "Si", "Si", "Si", "Si", "Si", "Si", "Si", "Si", "Si", "Si", "Si", "Si", "Si", "Si", "Si", "Si", "Si", "Si", "Si", "Si", "Si", "Si", "Si", "Si", "Si", "Si", "Si", "Si", "Si", "Si", "Si", "Si", "Si", "Si", "Si", "Si", "Si", "Si", "Si", "Si", "Si", "Si", "Si", "Si", "Si", "Si", "Si", "Si", "Pt", "Pt", "Si", "Si", "Si", "Si", "Si", "Si", "Si", "Si", "Si", "Pt", "Pt", "Pt", "Pt", "Pt", "Pt", "Pt", "Pt", "Pt", "Pt", "Pt", "Pt", "Hf", "Hf", "Hf", "Hf", "Hf", "Hf", "Pt", "Pt", "Hf", "Pt", "Pt", "Pt", "Hf", "Pt", "Pt", "Pt", "Pt", "Pt", "Pt", "Pt", "Pt", "Pt", "Pt", "Pt", "Pt", "Pt", "Pt", "Pt", "Pt", "Pt", "Pt", "Pt", "Hf", "Hf", "Hf", "Hf", "Pt", "Pt", "Pt", "Pt", "Pt", "Pt", "Pt", "Pt", "Pt", "Pt", "Pt", "Pt", "Hf", "Hf", "Hf", "Hf", "Pt", "Pt", "Pt", "Pt", "Pt", "Pt", "Pt", "Pt", "Pt", "Pt", "Pt", "Pt", "Hf", "Hf", "Hf", "Hf"], "cartesian_positions_angstrom": [[-0.009, 9.476, -14.767], [5.746, 4.452, -14.751], [4.35, 1.924, -14.766], [2.873, 9.423, -14.75], [7.172, 1.926, -14.775], [-2.929, 9.422, -14.728], [5.766, 9.488, -14.776], [7.254, 6.92, -14.774], [4.29, 6.925, -14.764], [8.655, 4.477, -14.749], [10.126, 1.934, -14.752], [2.881, 4.479, -14.716], [1.47, 6.927, -14.716], [1.414, 1.919, -14.709], [-1.481, 6.937, -14.708], [-0.006, 4.447, -14.655], [5.822, 7.804, -12.708], [8.637, 2.763, -12.639], [0.007, 7.792, -12.626], [2.905, 2.765, -12.624], [4.323, 0.268, -12.417], [7.196, 0.262, -12.335], [5.756, 2.766, -12.343], [7.287, 5.169, -12.415], [1.489, 5.299, -12.338], [10.039, 0.393, -12.419], [0.01, 2.756, -12.345], [-1.451, 5.297, -12.348], [4.302, 5.276, -12.306], [2.888, 7.755, -12.299], [1.362, 0.296, -12.146], [-2.924, 7.7, -12.158], [5.734, 1.097, -10.667], [2.886, 9.466, -10.637], [5.789, 4.428, -10.641], [-2.764, 9.506, -10.657], [5.452, 9.559, -10.482], [7.146, 6.6, -10.479], [4.473, 6.996, -10.478], [0.016, 5.888, -10.491], [-1.208, 3.751, -10.484], [1.252, 3.735, -10.49], [5.747, 1.098, -8.256], [5.766, 3.488, -8.424], [2.06, 9.911, -8.423], [-2.09, 9.895, -8.405], [-1.891, 3.351, -8.252], [0.012, 6.626, -8.248], [1.895, 3.359, -8.248], [5.751, 9.994, -8.212], [3.89, 6.685, -8.228], [7.682, 6.646, -8.212], [1.934, 7.766, -7.48], [3.844, 4.453, -7.48], [-1.919, 7.747, -7.476], [9.606, 1.122, -7.462], [7.696, 4.428, -7.462], [1.904, 1.127, -7.476], [5.787, 7.784, -7.401], [0.0, 4.444, -7.382], [7.693, 4.442, -5.104], [5.77, 7.773, -5.104], [9.616, 1.11, -5.104], [0.0, 4.442, -5.104], [-1.923, 7.773, -5.104], [1.923, 1.11, -5.104], [3.846, 4.442, -5.104], [1.923, 7.773, -5.104], [5.77, 1.11, -5.104], [-1.923, 5.552, -4.318], [-3.846, 8.883, -4.318], [0.0, 2.221, -4.318], [1.923, 5.552, -4.318], [0.0, 8.883, -4.318], [3.846, 2.221, -4.318], [5.77, 5.552, -4.318], [3.846, 8.883, -4.318], [7.693, 2.221, -4.318], [-1.923, 5.552, -1.963], [-3.846, 8.883, -1.963], [0.0, 2.221, -1.963], [1.923, 5.552, -1.963], [0.0, 8.883, -1.963], [3.846, 2.221, -1.963], [5.77, 5.552, -1.963], [3.846, 8.883, -1.963], [7.693, 2.221, -1.963], [0.0, 6.662, -1.178], [-1.923, 9.993, -1.178], [1.923, 3.331, -1.178], [3.846, 6.662, -1.178], [1.923, 9.993, -1.178], [5.77, 3.331, -1.178], [-3.846, 6.662, -1.178], [0.0, 0.0, -1.178], [-1.923, 3.331, -1.178], [0.0, 6.662, 1.178], [-1.923, 9.993, 1.178], [1.923, 3.331, 1.178], [3.846, 6.662, 1.178], [1.923, 9.993, 1.178], [5.77, 3.331, 1.178], [-3.846, 6.662, 1.178], [5.77, 9.993, 1.178], [-1.923, 3.331, 1.178], [1.923, 7.773, 1.963], [5.77, 1.11, 1.963], [3.846, 4.442, 1.963], [5.77, 7.773, 1.963], [9.616, 1.11, 1.963], [7.693, 4.442, 1.963], [-1.923, 7.773, 1.963], [1.923, 1.11, 1.963], [0.0, 4.442, 1.963], [1.923, 7.773, 4.318], [5.77, 1.11, 4.318], [3.846, 4.442, 4.318], [5.77, 7.773, 4.318], [9.616, 1.11, 4.318], [7.693, 4.442, 4.318], [-1.923, 7.773, 4.318], [1.923, 1.11, 4.318], [0.0, 4.442, 4.318], [3.846, 8.883, 5.104], [7.693, 2.221, 5.104], [5.77, 5.552, 5.104], [-3.846, 8.883, 5.104], [0.0, 2.221, 5.104], [-1.923, 5.552, 5.104], [0.0, 8.883, 5.104], [3.846, 2.221, 5.104], [1.923, 5.552, 5.104], [-1.949, 5.579, 7.399], [0.0, 8.892, 7.387], [-3.828, 8.909, 7.438], [5.753, 5.582, 7.439], [3.916, 2.245, 7.472], [1.884, 5.575, 7.485], [-0.032, 2.253, 7.496], [3.811, 8.902, 7.568], [7.701, 2.186, 7.551], [-1.893, 9.996, 8.194], [7.691, 6.681, 8.191], [-0.074, 6.707, 8.218], [1.976, 3.339, 8.214], [5.842, 3.406, 8.303], [-1.96, 3.43, 8.299], [3.823, 6.654, 8.292], [-5.724, 9.97, 8.32], [1.829, 9.946, 8.399], [0.789, 2.11, 10.055], [7.581, 3.736, 10.214], [-1.547, 9.49, 10.44], [-0.612, 7.138, 10.459], [3.759, 5.86, 10.514], [-3.575, 6.433, 10.491], [-1.119, 3.613, 10.536], [2.57, 3.67, 10.534], [5.164, 3.876, 10.547], [-5.2, 9.701, 10.609], [1.02, 9.559, 10.651], [2.432, 0.281, 12.021], [6.654, 7.825, 12.003], [-0.663, 5.315, 12.188], [0.916, 7.796, 12.3], [2.206, 5.288, 12.293], [3.859, 2.782, 12.34], [5.277, 0.393, 12.418], [8.031, 5.259, 12.522], [5.224, 5.449, 12.4], [10.901, 0.296, 12.481], [9.475, 2.739, 12.47], [8.116, 0.301, 12.451], [3.767, 7.886, 12.64], [-2.121, 7.81, 12.646], [6.705, 2.761, 12.665], [0.808, 2.81, 12.688], [-4.894, 9.472, 14.661], [3.734, 4.485, 14.65], [2.343, 1.942, 14.713], [2.269, 6.954, 14.708], [-2.002, 4.468, 14.719], [-0.557, 6.949, 14.714], [5.22, 6.991, 14.753], [-2.041, 9.5, 14.75], [0.875, 9.46, 14.716], [0.862, 4.552, 14.734], [-3.526, 6.978, 14.77], [6.601, 4.516, 14.78], [5.136, 1.947, 14.763], [-0.603, 1.956, 14.812], [3.746, 9.476, 14.842], [8.107, 1.953, 14.834], [5.182, 5.298, 17.037], [8.067, 0.31, 17.078], [-0.579, 5.307, 17.035], [2.304, 0.317, 17.033], [2.32, 5.31, 17.025], [5.198, 0.312, 17.046], [8.071, 5.298, 17.052], [10.992, 0.306, 17.061], [6.634, 7.82, 17.048], [9.525, 2.822, 17.076], [0.862, 7.803, 17.027], [3.754, 2.822, 17.024], [3.751, 7.798, 17.082], [6.634, 2.809, 17.085], [-2.021, 7.806, 17.048], [0.878, 2.812, 17.065], [3.755, 6.103, 19.331], [6.632, 1.111, 19.348], [-2.014, 6.113, 19.328], [0.878, 1.114, 19.35], [2.338, 3.651, 19.326], [-0.554, 8.649, 19.326], [8.108, 3.657, 19.35], [5.222, 8.648, 19.346], [5.166, 3.656, 19.341], [2.28, 8.643, 19.336], [-0.588, 3.657, 19.338], [-3.482, 8.655, 19.338], [6.639, 6.148, 19.326], [9.537, 1.137, 19.339], [0.871, 6.135, 19.317], [3.749, 1.14, 19.323], [6.643, 7.817, 21.648], [9.538, 2.815, 21.634], [0.862, 7.808, 21.614], [3.747, 2.808, 21.626], [2.312, 5.299, 21.617], [5.191, 0.303, 21.628], [8.092, 5.318, 21.631], [10.978, 0.302, 21.651], [5.189, 5.312, 21.622], [8.082, 0.3, 21.622], [-0.585, 5.302, 21.626], [2.307, 0.304, 21.652], [3.75, 7.802, 21.59], [6.639, 2.808, 21.595], [-2.019, 7.806, 21.594], [0.871, 2.804, 21.599]]}}, {"contact_face": "(0001)", "contact_strains_percent": [3.7, 3.7], "area_angstrom2": 89.7, "formula": "Hf21Pt66Si98", "electron_barrier_eV": 0.38, "hole_barrier_eV": 0.74, "interface_energy_J_per_m2": 1.03, "depth_of_the_deepest_atom_whose_bonding_differs_from_the_bulks_angstrom": 3.9, "k_mesh": [4, 4, 1], "largest_force_eV_per_angstrom": 0.103, "relaxation_settled": true, "thickest_mixed_layer_angstrom": 0.7, "contact_atoms": 87, "contact_atoms_over_3.6_angstrom_from_the_semiconductors": 60, "structure_from_the_learned_potential": {"lattice_angstrom": [[-1.923, 9.993, 0.0], [-7.693, -6.662, 0.0], [3.767, 2.112, 38.317]], "species": ["Hf", "Hf", "Hf", "Pt", "Pt", "Pt", "Pt", "Pt", "Pt", "Pt", "Pt", "Pt", "Hf", "Hf", "Pt", "Hf", "Pt", "Pt", "Pt", "Pt", "Pt", "Pt", "Pt", "Pt", "Si", "Si", "Si", "Si", "Si", "Si", "Si", "Pt", "Pt", "Si", "Si", "Si", "Si", "Si", "Si", "Si", "Si", "Si", "Si", "Si", "Si", "Si", "Si", "Si", "Si", "Si", "Si", "Si", "Si", "Si", "Si", "Si", "Si", "Si", "Si", "Si", "Si", "Si", "Si", "Si", "Si", "Si", "Si", "Si", "Si", "Si", "Si", "Si", "Si", "Si", "Si", "Si", "Si", "Si", "Si", "Si", "Si", "Si", "Si", "Si", "Si", "Si", "Si", "Si", "Si", "Si", "Si", "Si", "Si", "Si", "Si", "Si", "Si", "Si", "Si", "Si", "Si", "Si", "Si", "Si", "Si", "Si", "Si", "Si", "Si", "Si", "Si", "Si", "Si", "Si", "Si", "Si", "Si", "Pt", "Si", "Si", "Si", "Si", "Si", "Si", "Si", "Pt", "Pt", "Pt", "Pt", "Pt", "Pt", "Hf", "Hf", "Hf", "Pt", "Pt", "Pt", "Pt", "Pt", "Pt", "Pt", "Pt", "Pt", "Pt", "Pt", "Pt", "Hf", "Hf", "Hf", "Pt", "Pt", "Pt", "Pt", "Pt", "Pt", "Hf", "Hf", "Hf", "Pt", "Pt", "Pt", "Pt", "Pt", "Pt", "Pt", "Pt", "Pt", "Pt", "Pt", "Pt", "Hf", "Hf", "Hf", "Pt", "Pt", "Pt", "Pt", "Pt", "Pt", "Pt", "Pt", "Pt", "Hf", "Hf", "Hf"], "cartesian_positions_angstrom": [[-4.65, 5.468, -14.759], [-6.591, -0.118, -14.722], [-0.746, 0.973, -14.692], [-5.587, 2.608, -14.693], [-7.452, 4.886, -14.671], [-7.584, -2.931, -14.648], [-1.763, 5.976, -14.631], [-8.385, 2.044, -14.616], [-4.625, -2.291, -14.622], [-3.657, 8.173, -14.592], [-3.625, 0.351, -14.595], [-2.654, 3.228, -14.577], [-3.926, 2.037, -12.582], [-5.993, -3.426, -12.509], [-5.818, 4.29, -12.461], [-1.904, 7.638, -12.448], [-8.603, 3.687, -12.426], [-3.159, 5.102, -12.327], [-1.85, -0.302, -12.272], [-5.416, -0.722, -12.243], [-8.146, -1.558, -12.242], [-6.788, 1.738, -12.17], [-0.956, 2.317, -12.085], [-3.31, -2.632, -12.111], [-7.206, -0.074, -10.755], [-3.673, -0.476, -10.744], [-1.928, 3.932, -10.669], [-0.427, 0.424, -10.563], [-5.997, 5.607, -10.527], [-5.456, 2.852, -10.441], [-3.798, 6.4, -10.45], [-6.355, -4.55, -10.174], [-3.155, 1.859, -10.042], [-7.586, -0.008, -8.375], [-3.819, -0.016, -8.345], [-1.944, 3.448, -8.299], [-0.027, 0.019, -8.268], [-5.778, -3.356, -8.246], [-5.772, 3.312, -8.174], [-3.762, 6.68, -8.156], [-1.922, 1.152, -7.506], [-1.819, 7.778, -7.493], [-3.825, -2.231, -7.491], [-7.663, -2.189, -7.473], [-7.704, 4.432, -7.442], [-5.725, 1.074, -7.452], [-3.854, 4.459, -7.418], [-7.693, -2.221, -5.104], [-1.923, 7.773, -5.104], [-5.77, 1.11, -5.104], [-7.693, 4.442, -5.104], [-1.923, 1.11, -5.104], [-3.846, 4.442, -5.104], [-3.846, -2.221, -5.104], [-5.77, -1.11, -4.318], [-7.693, 2.221, -4.318], [-3.846, 2.221, -4.318], [-5.77, 5.552, -4.318], [-7.693, -4.442, -4.318], [-1.923, 5.552, -4.318], [-1.923, -1.11, -4.318], [-5.77, -1.11, -1.963], [-7.693, 2.221, -1.963], [-3.846, 2.221, -1.963], [-5.77, 5.552, -1.963], [-7.693, -4.442, -1.963], [-1.923, 5.552, -1.963], [-1.923, -1.11, -1.963], [-3.846, 0.0, -1.178], [-5.77, 3.331, -1.178], [-1.923, 3.331, -1.178], [-3.846, 6.662, -1.178], [-5.77, -3.331, -1.178], [-7.693, 0.0, -1.178], [-1.923, 9.993, -1.178], [-3.846, 0.0, 1.178], [-5.77, 3.331, 1.178], [-1.923, 3.331, 1.178], [-3.846, 6.662, 1.178], [-5.77, -3.331, 1.178], [-7.693, 0.0, 1.178], [-1.923, 9.993, 1.178], [-1.923, 1.11, 1.963], [-3.846, 4.442, 1.963], [-7.693, -2.221, 1.963], [-1.923, 7.773, 1.963], [-3.846, -2.221, 1.963], [-5.77, 1.11, 1.963], [-7.693, 4.442, 1.963], [-1.923, 1.11, 4.318], [-3.846, 4.442, 4.318], [-7.693, -2.221, 4.318], [-1.923, 7.773, 4.318], [-3.846, -2.221, 4.318], [-5.77, 1.11, 4.318], [-7.693, 4.442, 4.318], [-7.693, -4.442, 5.104], [-1.923, 5.552, 5.104], [-5.77, -1.11, 5.104], [-7.693, 2.221, 5.104], [-1.923, -1.11, 5.104], [-3.846, 2.221, 5.104], [-5.77, 5.552, 5.104], [-1.924, -1.133, 7.39], [-3.882, 2.174, 7.431], [-5.741, 5.531, 7.46], [-7.666, -4.453, 7.487], [-7.724, 2.235, 7.497], [-1.883, 5.512, 7.48], [-5.794, -1.111, 7.531], [-1.951, 3.251, 8.184], [-3.824, -0.039, 8.23], [-3.824, 6.659, 8.233], [-0.069, 0.006, 8.239], [-5.769, 3.323, 8.27], [-5.715, -3.352, 8.293], [-7.707, 0.055, 8.39], [-2.255, 5.868, 10.117], [-0.951, -0.246, 10.407], [-2.459, 3.437, 10.451], [-3.863, 7.614, 10.464], [-3.549, -0.043, 10.573], [-5.608, 3.406, 10.611], [-5.278, -3.433, 10.612], [-7.854, 0.596, 10.75], [-4.044, 2.162, 11.788], [-3.713, -2.234, 11.936], [-2.046, 8.125, 12.091], [-6.348, 5.005, 12.135], [-6.949, 2.23, 12.154], [-8.294, -1.012, 12.393], [-3.516, 5.23, 12.441], [-5.594, -0.227, 12.478], [-7.147, -5.743, 12.498], [-2.146, 0.275, 12.491], [-1.406, 2.999, 12.469], [-6.458, -2.986, 12.504], [-3.727, 7.034, 14.466], [-3.727, -0.816, 14.534], [-5.556, 1.489, 14.548], [-4.725, 4.215, 14.575], [-7.474, 3.658, 14.585], [-0.714, -0.338, 14.652], [-1.875, 4.754, 14.658], [-6.696, -1.336, 14.697], [-7.58, -4.146, 14.732], [-2.757, 1.979, 14.698], [-8.499, 0.858, 14.673], [-4.676, -3.516, 14.684], [-4.073, 0.835, 16.867], [-5.955, -4.707, 16.9], [-2.156, 6.439, 16.862], [-6.9, 0.337, 16.894], [-1.147, 1.385, 16.904], [-4.973, 5.889, 16.864], [-7.929, -2.464, 16.942], [-2.144, -1.35, 16.868], [-5.972, 3.089, 16.906], [-5.016, -1.862, 16.872], [-8.814, 2.559, 16.899], [-3.124, 3.678, 16.896], [-6.605, -1.361, 19.152], [-0.845, -0.24, 19.141], [-4.689, 4.208, 19.146], [-1.81, 4.761, 19.156], [-3.73, -0.795, 19.141], [-7.561, 3.652, 19.155], [-5.644, 1.425, 19.148], [-7.562, -4.135, 19.157], [-3.722, 6.99, 19.136], [-8.535, 0.87, 19.152], [-2.769, 1.978, 19.148], [-4.682, -3.567, 19.156], [-8.192, -0.823, 21.42], [-2.462, 0.293, 21.417], [-6.273, 4.736, 21.436], [-6.314, -3.014, 21.44], [-2.486, 8.127, 21.39], [-4.414, 2.546, 21.406], [-1.456, 3.075, 21.414], [-3.384, -2.443, 21.411], [-7.231, 2.018, 21.403], [-5.335, -0.237, 21.384], [-7.247, -5.806, 21.402], [-3.409, 5.322, 21.376]]}, "structure_relaxed_in_r2scan": {"lattice_angstrom": [[-1.923, 9.993, 0.0], [-7.693, -6.662, 0.0], [3.752, 2.127, 38.298]], "species": ["Hf", "Hf", "Hf", "Pt", "Pt", "Pt", "Pt", "Pt", "Pt", "Pt", "Pt", "Pt", "Hf", "Hf", "Pt", "Hf", "Pt", "Pt", "Pt", "Pt", "Pt", "Pt", "Pt", "Pt", "Si", "Si", "Si", "Si", "Si", "Si", "Si", "Pt", "Pt", "Si", "Si", "Si", "Si", "Si", "Si", "Si", "Si", "Si", "Si", "Si", "Si", "Si", "Si", "Si", "Si", "Si", "Si", "Si", "Si", "Si", "Si", "Si", "Si", "Si", "Si", "Si", "Si", "Si", "Si", "Si", "Si", "Si", "Si", "Si", "Si", "Si", "Si", "Si", "Si", "Si", "Si", "Si", "Si", "Si", "Si", "Si", "Si", "Si", "Si", "Si", "Si", "Si", "Si", "Si", "Si", "Si", "Si", "Si", "Si", "Si", "Si", "Si", "Si", "Si", "Si", "Si", "Si", "Si", "Si", "Si", "Si", "Si", "Si", "Si", "Si", "Si", "Si", "Si", "Si", "Si", "Si", "Si", "Si", "Pt", "Si", "Si", "Si", "Si", "Si", "Si", "Si", "Pt", "Pt", "Pt", "Pt", "Pt", "Pt", "Hf", "Hf", "Hf", "Pt", "Pt", "Pt", "Pt", "Pt", "Pt", "Pt", "Pt", "Pt", "Pt", "Pt", "Pt", "Hf", "Hf", "Hf", "Pt", "Pt", "Pt", "Pt", "Pt", "Pt", "Hf", "Hf", "Hf", "Pt", "Pt", "Pt", "Pt", "Pt", "Pt", "Pt", "Pt", "Pt", "Pt", "Pt", "Pt", "Hf", "Hf", "Hf", "Pt", "Pt", "Pt", "Pt", "Pt", "Pt", "Pt", "Pt", "Pt", "Hf", "Hf", "Hf"], "cartesian_positions_angstrom": [[-4.645, 5.457, -14.727], [-6.59, -0.142, -14.677], [-0.725, 0.956, -14.651], [-5.578, 2.618, -14.677], [-7.458, 4.87, -14.69], [-7.571, -2.932, -14.661], [-1.759, 5.953, -14.624], [-8.389, 2.028, -14.62], [-4.611, -2.314, -14.636], [-3.656, 8.149, -14.606], [-3.603, 0.321, -14.587], [-2.642, 3.225, -14.545], [-3.927, 2.006, -12.581], [-6.002, -3.428, -12.507], [-5.852, 4.307, -12.47], [-1.859, 7.606, -12.43], [-8.593, 3.694, -12.46], [-3.185, 5.138, -12.306], [-1.815, -0.331, -12.275], [-5.439, -0.733, -12.197], [-8.163, -1.59, -12.224], [-6.777, 1.753, -12.168], [-0.934, 2.28, -12.033], [-3.328, -2.634, -12.1], [-7.224, -0.063, -10.765], [-3.647, -0.46, -10.76], [-1.96, 3.899, -10.671], [-0.394, 0.384, -10.569], [-6.041, 5.601, -10.532], [-5.409, 2.864, -10.456], [-3.866, 6.372, -10.424], [-6.398, -4.508, -10.172], [-3.161, 1.848, -10.039], [-7.6, 0.012, -8.377], [-3.815, -0.003, -8.342], [-1.938, 3.462, -8.304], [-0.038, 0.028, -8.265], [-5.791, -3.338, -8.233], [-5.777, 3.324, -8.201], [-3.76, 6.682, -8.146], [-1.928, 1.168, -7.493], [-1.826, 7.787, -7.489], [-3.823, -2.223, -7.499], [-7.667, -2.173, -7.472], [-7.704, 4.439, -7.445], [-5.727, 1.08, -7.457], [-3.848, 4.459, -7.422], [-7.693, -2.221, -5.104], [-1.923, 7.773, -5.104], [-5.77, 1.11, -5.104], [-7.693, 4.442, -5.104], [-1.923, 1.11, -5.104], [-3.846, 4.442, -5.104], [-3.846, -2.221, -5.104], [-5.77, -1.11, -4.318], [-7.693, 2.221, -4.318], [-3.846, 2.221, -4.318], [-5.77, 5.552, -4.318], [-7.693, -4.442, -4.318], [-1.923, 5.552, -4.318], [-1.923, -1.11, -4.318], [-5.77, -1.11, -1.963], [-7.693, 2.221, -1.963], [-3.846, 2.221, -1.963], [-5.77, 5.552, -1.963], [-7.693, -4.442, -1.963], [-1.923, 5.552, -1.963], [-1.923, -1.11, -1.963], [-3.846, 0.0, -1.178], [-5.77, 3.331, -1.178], [-1.923, 3.331, -1.178], [-3.846, 6.662, -1.178], [-5.77, -3.331, -1.178], [-7.693, 0.0, -1.178], [-1.923, 9.993, -1.178], [-3.846, 0.0, 1.178], [-5.77, 3.331, 1.178], [-1.923, 3.331, 1.178], [-3.846, 6.662, 1.178], [-5.77, -3.331, 1.178], [-7.693, 0.0, 1.178], [-1.923, 9.993, 1.178], [-1.923, 1.11, 1.963], [-3.846, 4.442, 1.963], [-7.693, -2.221, 1.963], [-1.923, 7.773, 1.963], [-3.846, -2.221, 1.963], [-5.77, 1.11, 1.963], [-7.693, 4.442, 1.963], [-1.923, 1.11, 4.318], [-3.846, 4.442, 4.318], [-7.693, -2.221, 4.318], [-1.923, 7.773, 4.318], [-3.846, -2.221, 4.318], [-5.77, 1.11, 4.318], [-7.693, 4.442, 4.318], [-7.693, -4.442, 5.104], [-1.923, 5.552, 5.104], [-5.77, -1.11, 5.104], [-7.693, 2.221, 5.104], [-1.923, -1.11, 5.104], [-3.846, 2.221, 5.104], [-5.77, 5.552, 5.104], [-1.931, -1.142, 7.39], [-3.883, 2.176, 7.431], [-5.74, 5.528, 7.468], [-7.672, -4.477, 7.484], [-7.711, 2.218, 7.498], [-1.894, 5.501, 7.486], [-5.795, -1.108, 7.53], [-1.943, 3.239, 8.189], [-3.829, -0.034, 8.235], [-3.819, 6.652, 8.24], [-0.061, -0.023, 8.232], [-5.761, 3.317, 8.284], [-5.73, -3.359, 8.274], [-7.707, 0.046, 8.402], [-2.248, 5.887, 10.108], [-0.941, -0.238, 10.412], [-2.442, 3.451, 10.448], [-3.851, 7.618, 10.486], [-3.476, -0.043, 10.56], [-5.585, 3.411, 10.629], [-5.301, -3.43, 10.588], [-7.869, 0.616, 10.759], [-3.998, 2.129, 11.762], [-3.774, -2.204, 11.873], [-2.043, 8.126, 12.101], [-6.363, 5.049, 12.13], [-6.948, 2.259, 12.166], [-8.295, -0.986, 12.411], [-3.531, 5.18, 12.419], [-5.606, -0.18, 12.456], [-7.151, -5.719, 12.456], [-2.156, 0.291, 12.539], [-1.396, 3.043, 12.483], [-6.464, -2.973, 12.503], [-3.731, 7.01, 14.498], [-3.717, -0.84, 14.56], [-5.559, 1.488, 14.57], [-4.744, 4.225, 14.581], [-7.481, 3.65, 14.602], [-0.699, -0.348, 14.65], [-1.879, 4.75, 14.666], [-6.679, -1.335, 14.692], [-7.572, -4.141, 14.735], [-2.752, 1.978, 14.672], [-8.496, 0.85, 14.651], [-4.691, -3.508, 14.653], [-4.07, 0.843, 16.874], [-5.96, -4.702, 16.898], [-2.142, 6.431, 16.871], [-6.896, 0.333, 16.893], [-1.151, 1.391, 16.903], [-4.975, 5.885, 16.871], [-7.929, -2.466, 16.932], [-2.142, -1.348, 16.847], [-5.976, 3.089, 16.898], [-5.02, -1.855, 16.879], [-8.816, 2.57, 16.899], [-3.126, 3.684, 16.893], [-6.609, -1.355, 19.156], [-0.845, -0.234, 19.137], [-4.692, 4.212, 19.139], [-1.812, 4.758, 19.159], [-3.726, -0.79, 19.137], [-7.563, 3.662, 19.152], [-5.649, 1.427, 19.148], [-7.566, -4.13, 19.162], [-3.722, 6.996, 19.131], [-8.538, 0.873, 19.142], [-2.77, 1.986, 19.142], [-4.688, -3.562, 19.145], [-8.197, -0.817, 21.416], [-2.461, 0.298, 21.41], [-6.274, 4.736, 21.422], [-6.315, -3.002, 21.44], [-2.496, 8.129, 21.379], [-4.421, 2.548, 21.399], [-1.452, 3.086, 21.426], [-3.394, -2.436, 21.392], [-7.235, 2.018, 21.393], [-5.34, -0.24, 21.379], [-7.238, -5.808, 21.398], [-3.41, 5.32, 21.368]]}}], "notes_on_the_results": {"notes": ["the search could add or remove atoms at the chemical potentials given, as if from a reservoir, and the interface energy includes what that gained; had the two crystals been their only source, with pure elements left over, the same cells would give 1.13 J/m², or less if those elements reacted in turn"]}, "run_times": ["structure search with the learned potential PET-MAD, 2 runs (185 to 241 atoms): 1,310 to 1,966 s each on 16 vCPUs (AMD EPYC).", "r²SCAN relaxation in our DFT code (241 atoms): 311 s on 60 vCPUs (AMD EPYC).", "r²SCAN single point in our DFT code (241 atoms): 2,140 s on 60 vCPUs (Intel Xeon).", "r²SCAN relaxation in our DFT code (185 atoms): 243 s on 16 vCPUs (AMD EPYC).", "r²SCAN single point in our DFT code (185 atoms): 337 s on 60 vCPUs (Intel Xeon)."]}